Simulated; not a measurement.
{"film": "amorphous Ga–Zn oxide (Ga:Zn = 1:5)", "defect": "one H in an oxygen vacancy", "method": "Plane-wave PAW DFT in VASP 6.6.1, with the potentials In_d, Ga_d_GW, Zn, O and H, at 450 eV, in a periodic amorphous cell of about 72 metal atoms, made self-consistent at the one k-point (¼, ¼, ¼). Each run begins with a rough one in PBEsol, which in a charged cell gives a BRMIX warning, as it starts from neutral atoms. Every run is a single point at a structure that r²SCAN relaxed in our DFT code, in a cell that a learned potential had quenched. A defect's structure is a minimum from a search about one site. It needn't be the lowest there, nor its charge the stable one. The cell has one defect for about 100 O, and a uniform background cancels any charge. Its O are matched to the perfect film's by the least movement, which also names any vacant site, and a distance from the defect is from the nearest of that site and its H. r²SCAN and LAK are meta-GGAs, and HSE06 is a screened hybrid. A hyperfine coupling, as ESR or ENDOR sees it, is between the cell's one unpaired electron and a nucleus, with the atoms at rest, scalar relativity and no spin–orbit coupling. It has an isotropic (Fermi contact) part and a dipolar one, and its principal values include both. The core's polarisation is included for O, and left out for the metals. The nuclear g-factors are 5.586 for ¹H, −0.758 for ¹⁷O, 1.231 for ¹¹⁵In, 1.344 for ⁶⁹Ga and 0.350 for ⁶⁷Zn, from PySCF's table. An atom's spin is that within its own sphere, so the atoms' spins add up to less than one, and H's small sphere holds only about 37% of a neutral H atom's. The spread is the share of the atoms over which the spin lies, by the participation ratio of their spins' sizes. The pattern's standard deviation is that in field of all the ESR lines together, resolved splittings included, from the couplings of all the cell's In, Ga and H, taken as those isotopes, over all directions, at a g of 2 and in a much greater field. It isn't one line's width, and where one nucleus gives most of it, ESR may see separate lines. In, Ga and Zn count as bonded to O within 2.65, 2.35 and 2.5 Å, and to H within 2.45, 2.2 and 2.25, and H to O within 1.3.", "film's_making": "The film is modelled by 7 cubic, periodic and stoichiometric cells of 150 atoms, with no surface and no hydrogen of their own. A learned potential cooled each from a melt, at 30 K/ps from 1,900 to 700 K, at no pressure. Most compositions were cooled more slowly, but those like this one then tend to crystallise. 1 more of this film's cells was dropped for beginning to crystallise. r²SCAN relaxed the cells to zero pressure, though a cube keeps a shear stress of about 1 GPa, and aged them: it put a vacancy (neutral, and +2) or a proton at each O, or a hydride beside each metal atom, relaxed, undid that and relaxed again, and kept any form that was over 0.04 eV lower with no O–O or metal–metal bond. A wider search can still find lower ones. A sputtered or ALD film isn't made so, and its structure may differ.", "known_errors": "Such a form is almost never the stable one, and many sites have none. Of about 2,100, 99% lay over the mean of the two neighbouring charges in HSE06, and a neutral H atom by 1.7 to 3.2 eV. In eight small radicals in r²SCAN, each element's largest principal values were on average within 3% of those of PySCF with all electrons. In another, whose spin lies in a p orbital of O, r²SCAN's isotropic part there was 50% too large, and HSE06's 4%. At a Zn with spin in its d shell, the core's term that is left out can exceed the isotropic coupling. In six defects' cells in r²SCAN, four k-points moved the largest isotropic coupling by at most 3%, though in three the gap closed, so a larger cell, which wasn't tried, might not hold the electron so. LAK's and HSE06's values are at r²SCAN's structure, and would differ at their own. No second code has repeated a film.", "lab_check": "Against the largest principal values at ten nuclei, of interstitial Zn in ZnSe, H in CaF₂, muonium in MgO and the radicals ZnH, GaO and InO, HSE06's median miss was 5%, with eight within 30%, which passes our bars of 15% and three quarters. r²SCAN's was 5%, and LAK's 6%. But the only Ga and In among them, in GaO and InO, were 46 and 68% too small in HSE06, 30 and 44% in r²SCAN, and 10 and 12% in LAK. We found no measured coupling of a vacancy, or in a film.", "series": "Hyperfine couplings: single H atoms in oxygen vacancies in amorphous Ga–Zn oxide (Ga:Zn = 1:5)", "cell": {"name": "cell 2, site 142", "atoms_with_no_defect": "Ga12 Zn60 O78", "side_Å": 12.43, "film's_density_g/cm³": 5.27}, "charge": "0", "hydrogen_is": "H on metal", "metals_about_the_vacant_site_in_the_perfect_film": "Zn4", "atoms_within_4_Å_of_the_defect_or_described_below,_by_their_numbers_in_this_cell,_xyz_in_Å": "the vacant site: 0.18 0.02 0.39; H 149: 0.00 0.00 0.00; Zn 29: 0.22 1.33 -0.89; Zn 55: 0.21 -1.54 -0.77; Zn 36: 1.54 -0.77 1.83; O 125: -0.20 -0.05 2.55; Zn 21: -1.90 0.28 1.63; O 143: 1.83 -2.05 0.20; O 87: -1.31 -2.56 -0.18; O 112: -1.16 1.37 -2.34; O 121: -2.98 -0.21 0.09; O 114: 1.72 1.27 -2.13; O 134: 0.33 3.11 -0.13; O 104: 0.10 -1.68 -2.73; Zn 30: -2.83 1.49 -1.34; O 78: 3.18 0.18 2.17; Ga 7: -2.84 -1.90 -0.85; Zn 40: 1.62 -0.45 -3.15; Zn 60: -0.54 1.65 3.52; O 102: 1.23 -2.45 2.81; O 110: -2.18 2.19 2.09; Zn 38: 2.69 2.02 2.13; Zn 70: -0.79 3.39 1.47; Zn 19: -0.35 -1.76 3.57; O 95: 0.74 2.86 2.76; Zn 71: -3.10 -1.17 3.64; O 140: -4.39 -1.97 2.41", "about_this_form": ["A wider search in r²SCAN has since found a lower form at this site and charge."], "electrons": "one more than O²⁻, OH⁻, H⁻ and H₂ need", "spin's_spread": {"r²SCAN": 0.058, "LAK": 0.057, "HSE06": 0.05}, "atom_with_the_most_spin_in_its_sphere": {"r²SCAN": "Zn 71", "LAK": "Zn 71", "HSE06": "Zn 71"}, "nuclei,_which_are_any_H_and_the_atoms_with_the_most_spin_or_contact_density": [{"nucleus": "¹H of atom 149", "neighbours_(and_how_many_O_each_metal_has)": "Zn at 1.62 Å (3 O), Zn at 1.73 Å (3 O); nearest O at 2.55 and 2.76 Å", "spin_in_s,_p_and_d": {"r²SCAN": "0.001 0.000 0.000", "LAK": "0.001 0.000 0.000", "HSE06": "0.001 0.000 0.000"}, "isotropic_coupling_MHz": {"r²SCAN": 3.5, "LAK": 2.6, "HSE06": 2.7}, "principal_values_MHz": {"r²SCAN": [2.3, 3.0, 5.3], "LAK": [1.3, 2.0, 4.4], "HSE06": [1.4, 2.1, 4.6]}}, {"nucleus": "⁶⁷Zn of atom 71", "neighbours": "O at 1.92, 1.96 and 2.02 Å; nearest metal Zn at 2.76 Å", "from_the_defect_Å": 4.76, "in_the_perfect_film": "O at 1.91, 1.93, 1.96 and 2.06 Å; nearest metal Zn at 2.80 Å", "moved_from_there_Å": 0.25, "spin_in_s,_p_and_d": {"r²SCAN": "0.089 0.068 -0.003", "LAK": "0.095 0.073 -0.007", "HSE06": "0.095 0.069 -0.001"}, "isotropic_coupling_MHz": {"r²SCAN": 407, "LAK": 417, "HSE06": 422}, "principal_values_MHz": {"r²SCAN": [395, 397, 430], "LAK": [404, 405, 441], "HSE06": [410, 411, 446]}}, {"nucleus": "⁶⁷Zn of atom 21", "neighbours": "O at 1.95, 1.96 and 1.98 Å; nearest metal Zn at 2.70 Å", "from_the_defect_Å": 2.43, "in_the_perfect_film": "O at 1.95, 1.95, 1.96 and 2.06 Å; nearest metal Zn at 2.73 Å", "moved_from_there_Å": 0.56, "spin_in_s,_p_and_d": {"r²SCAN": "0.029 0.035 0.018", "LAK": "0.027 0.036 0.017", "HSE06": "0.033 0.038 0.017"}, "isotropic_coupling_MHz": {"r²SCAN": 130, "LAK": 118, "HSE06": 142}, "principal_values_MHz": {"r²SCAN": [119, 124, 146], "LAK": [107, 111, 137], "HSE06": [132, 136, 160]}}, {"nucleus": "¹⁷O of atom 125", "neighbours_(and_how_many_O_each_metal_has)": "Zn at 1.96 Å (3 O), Zn at 1.99 Å (4 O), Zn at 2.00 Å (4 O), Zn at 2.01 Å (4 O)", "from_the_defect_Å": 2.19, "in_the_perfect_film": "Zn at 1.93 Å (4 O), Zn at 1.95 Å (4 O), Zn at 1.96 Å (4 O), Zn at 2.02 Å (4 O)", "moved_from_there_Å": 1.23, "spin_in_s,_p_and_d": {"r²SCAN": "0.008 0.058 0.000", "LAK": "0.008 0.060 0.000", "HSE06": "0.009 0.056 0.000"}, "isotropic_coupling_MHz": {"r²SCAN": -74, "LAK": -75, "HSE06": -79}, "principal_values_MHz": {"r²SCAN": [-63, -63, -97], "LAK": [-64, -65, -97], "HSE06": [-67, -68, -102]}}, {"nucleus": "¹⁷O of atom 140", "neighbours_(and_how_many_O_each_metal_has)": "Ga at 1.85 Å (4 O), Zn at 1.96 Å (3 O), Zn at 2.00 Å (4 O), Zn at 2.01 Å (4 O)", "from_the_defect_Å": 5.38, "in_the_perfect_film": "Ga at 1.83 Å (4 O), Zn at 1.96 Å (4 O), Zn at 2.01 Å (4 O), Zn at 2.06 Å (4 O)", "moved_from_there_Å": 0.31, "spin_in_s,_p_and_d": {"r²SCAN": "0.005 0.049 0.000", "LAK": "0.005 0.050 0.000", "HSE06": "0.006 0.046 0.000"}, "isotropic_coupling_MHz": {"r²SCAN": -48.7, "LAK": -49.8, "HSE06": -52.0}, "principal_values_MHz": {"r²SCAN": [-38.7, -38.8, -68.4], "LAK": [-40.3, -40.5, -68.8], "HSE06": [-42.1, -42.4, -71.5]}}, {"nucleus": "⁶⁷Zn of atom 36", "neighbours": "O at 1.93, 1.98, 2.01 and 2.09 Å; nearest metal Zn at 2.76 Å", "from_the_defect_Å": 2.12, "in_the_perfect_film": "O at 1.90, 1.95, 1.98 and 2.08 Å; nearest metal Zn at 2.81 Å", "moved_from_there_Å": 0.42, "spin_in_s,_p_and_d": {"r²SCAN": "0.003 0.003 0.002", "LAK": "0.003 0.003 0.002", "HSE06": "0.003 0.003 0.001"}, "isotropic_coupling_MHz": {"r²SCAN": 15.1, "LAK": 13.5, "HSE06": 13.7}, "principal_values_MHz": {"r²SCAN": [14.0, 14.6, 16.7], "LAK": [12.5, 13.0, 15.0], "HSE06": [12.8, 13.2, 15.1]}}, {"nucleus": "⁶⁷Zn of atom 70", "neighbours": "O at 1.93, 1.95, 1.97 and 2.07 Å; nearest metal Zn at 2.71 Å", "from_the_defect_Å": 3.67, "in_the_perfect_film": "O at 1.96, 1.98, 1.98 and 2.00 Å; nearest metal Zn at 2.73 Å", "moved_from_there_Å": 0.23, "spin_in_s,_p_and_d": {"r²SCAN": "0.003 0.002 0.000", "LAK": "0.003 0.002 0.001", "HSE06": "0.003 0.002 0.000"}, "isotropic_coupling_MHz": {"r²SCAN": 13.9, "LAK": 12.5, "HSE06": 12.0}, "principal_values_MHz": {"r²SCAN": [13.4, 13.6, 14.6], "LAK": [12.0, 12.3, 13.3], "HSE06": [11.6, 11.7, 12.6]}}], "ESR_pattern's_standard_deviation_mT": {"whole": {"r²SCAN": 1.6, "LAK": 1.5, "HSE06": 1.5}, "without_the_nucleus_that_adds_most": {"r²SCAN": 1.0, "LAK": 1.1, "HSE06": 1.0}}, "run_times": ["r²SCAN single point with spin, and hyperfine couplings, in VASP (150 atoms): 903 s on 16 vCPUs (Intel Xeon).", "LAK single point with spin, and hyperfine couplings, in VASP (150 atoms): 1,332 s on 16 vCPUs (AMD EPYC).", "HSE06 single point with spin, and hyperfine couplings, in VASP (150 atoms): 3,843 s on 32 vCPUs (Intel Xeon)."]}